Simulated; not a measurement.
{"formula": "Ba3Al2HfO8", "space_group": "P-3m1", "property": "refractive index and optical absorption", "method": {"name": "r²SCAN by independent particles, moved to HSE06's gap, without excitons, local fields, phonons or spin–orbit coupling", "program": "dft", "known_error": "In our tests on 54 crystals with direct gaps over 1.2 eV, it missed the refractive index measured below the gap by 3% on average, while Abbe numbers were about a quarter too high, and absorption near the edge was often only half the measured."}, "notes": ["The remaining notes are on the crystal's structure and ground state.", "The gap in r²SCAN is typically 20 to 30% too narrow, by our tests."], "structure": {"cell": {"a": 5.749, "c": 7.408}, "sites": [["Ba", "1a", 0, 0, 0], ["Ba", "2d", "1/3", "2/3", 0.3196], ["Al", "2d", "1/3", "2/3", 0.7648], ["Hf", "1b", 0, 0, 0.5], ["O", "2d", "1/3", "2/3", 0.9946], ["O", "6i", 0.1688, 0.8312, 0.6674]], "relaxed_in": "r²SCAN", "starting_structure": "a calculated one from the Alexandria database"}, "values": {"refractive_index_at_long_wavelengths": 1.86, "electronic_permittivity": 3.48, "refractive_index_at_589_nm": 1.89, "refractive_index_at_589_nm_by_polarisation": {"across c": 1.88, "along c": 1.92}, "birefringence_at_long_wavelengths": 0.039, "birefringence_at_589_nm": 0.041, "abbe_number": 44, "onset_of_direct_absorption_at_1_per_μm_eV": 5.62, "onset_above_band_gap_eV": 0.11, "onset_of_direct_absorption_at_10_per_μm_eV": 6.44, "direct_absorption_at_589_nm_per_μm": 0, "efficiency_of_an_ideal_solar_cell_0.5_μm_thick_by_direct_absorption_percent": 0.0}, "ground_state": {"method": "r²SCAN", "program": "dft", "energy_above_hull_meV_per_atom": 50, "magnetic_order": "none"}, "notes_on_the_results": {"notes": ["Every transition is moved up by 0.91 eV, which makes the least direct gap 5.59 eV, as in HSE06. The band gap in HSE06 is 5.51 eV, and without phonons nothing is absorbed between the two.", "The transition across r²SCAN's least direct gap, at Γ, is allowed: its Kane energy 2|p|²/m is 2.57 eV, as a mean over polarisations (3.9 across c and 0.00 along c). That is summed over the 2 transitions within about 0.03 eV of the lowest.", "Some polarisation reaches 1 per μm at 5.60 eV, and at 5.71 eV all of them do, a spread of 0.11 eV. By axis, it is first reached at 5.60 eV across c and 5.71 eV along c.", "Up to 13 eV, the mean ε₂, smoothed by 0.1 eV, has a peak of 4.8 at 8.2 eV.", "The onsets share the error of HSE06's gap. In our tests on crystals other than halides to which it gave 4 to 6 eV, HSE06 missed 14 measured band gaps by 0.4 eV on average, nearly always too narrow, and 28 edges of absorption by as much, either way."]}, "run_times": {"this_property": ["HSE06 single point with band energies (14 atoms, 36 k-points, bands at 3 k-points): 16 s on 16 vCPUs (AMD EPYC).", "r²SCAN single point with independent-particle optics (14 atoms, 100 k-points, 120 bands, k·p interpolation between the k-points): 53 s on 4 vCPUs (AMD EPYC).", "r²SCAN single point with independent-particle optics (14 atoms, 100 k-points, 1 k-point for the optics, 48 empty bands): 16 s on 4 vCPUs (AMD EPYC).", "Together these used 8.9 vCPU-minutes."]}}